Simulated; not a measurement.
{"formula": "C11H13FN2O5", "space_group": "P-1", "property": "effective masses", "method": {"name": "r²SCAN+rVV10 without spin–orbit coupling or phonons, as the bare bands' conductivity masses, averaged over each edge's carriers at 300 K", "program": "The DFT code and BoltzTraP2 26.3.1"}, "notes": ["A carrier's mass is the harmonic mean over directions.", "The distance to the next band is the least at one k-point, among the states within 0.1 eV of the edge.", "A density-of-states mass gives the effective density of states at 300 K, and can lie under the conductivity mass where a band isn't parabolic.", "Values are capped at 50 mₑ. A heavier mass is only rough, and the interpolation's noise can make it far too light.", "Coordinates of k are in the reciprocal axes of the conventional cell.", "The remaining notes are on the crystal's structure and ground state.", "In a crystal of molecules, the gap in r²SCAN+rVV10 was typically 35 to 45% narrower than by G₀W₀ in our tests."], "values": {"electron_mass_mₑ": 6.1, "electron_masses_by_direction_mₑ": {"along b": 2.1, "at 13° from [101]": "over 50", "at 17° from [10−1]": "over 50"}, "electron_density_of_states_mass_mₑ": 8.7, "effective_density_of_conduction_states_at_300_K_per_cm3": 6.5e+20, "conduction_bottom_at": "zone-boundary point k = (0.5, 0, 0)", "distance_to_the_next_conduction_band_eV": 0.32, "hole_mass_mₑ": 13, "hole_masses_by_direction_mₑ": {"at 8° from [1−10]": 7.3, "at 11° from [110]": 11, "at 2° from the normal to the ab plane": "over 50"}, "hole_density_of_states_mass_mₑ": 8.1, "effective_density_of_valence_states_at_300_K_per_cm3": 5.8e+20, "valence_top_at": "zone-boundary point k = (0, 0.5, 0)", "distance_to_the_next_valence_band_eV": 0.24}, "structure": {"cell": {"a": 7.13, "b": 7.495, "c": 10.572, "alpha": 94.14, "beta": 94.2, "gamma": 102.59}, "sites": [["C", "2i", 0.0034, 0.2128, 0.23], ["C", "2i", 0.0331, 0.7583, 0.9948], ["C", "2i", 0.068, 0.1946, 0.1057], ["C", "2i", 0.1896, 0.662, 0.4158], ["C", "2i", 0.2601, 0.6606, 0.8631], ["C", "2i", 0.307, 0.6222, 0.3076], ["C", "2i", 0.3068, 0.6434, 0.0911], ["C", "2i", 0.3343, 0.2083, 0.6279], ["C", "2i", 0.4261, 0.9422, 0.2391], ["C", "2i", 0.4708, 0.7958, 0.1523], ["C", "2i", 0.4805, 0.7748, 0.2915], ["H", "2i", -0.0087, 0.7693, 0.0909], ["H", "2i", 0.0573, 0.5553, 0.4118], ["H", "2i", 0.1508, 0.795, 0.4082], ["H", "2i", 0.198, 0.1464, 0.0935], ["H", "2i", 0.2062, 0.6947, 0.6745], ["H", "2i", 0.2167, 0.1144, 0.6669], ["H", "2i", 0.2531, 0.1538, 0.4431], ["H", "2i", 0.2997, 0.3437, 0.6262], ["H", "2i", 0.279, 0.9583, 0.2415], ["H", "2i", 0.3547, 0.4941, 0.3191], ["H", "2i", 0.3645, 0.5264, 0.0582], ["H", "2i", 0.426, 0.743, 0.5319], ["H", "2i", 0.464, 0.9322, 0.7436], ["O", "2i", 0.0763, 0.1678, 0.3292], ["O", "2i", 0.1853, 0.6041, 0.1895], ["O", "2i", 0.2976, 0.659, 0.5337], ["O", "2i", 0.359, 0.1381, 0.5022], ["O", "2i", 0.4018, 0.5969, 0.8489], ["N", "2i", 0.1576, 0.7138, 0.764], ["N", "2i", 0.1933, 0.6889, 0.982], ["F", "2i", 0.3671, 0.1669, 0.9119]], "relaxed_in": "r²SCAN+rVV10", "starting_structure": "a measured one from the Crystallography Open Database"}, "ground_state": {"method": "r²SCAN+rVV10", "program": "dft", "energy_above_hull_meV_per_atom": 272, "magnetic_order": "none"}, "notes_on_the_results": {"notes": ["Electrons, whose edge lies at the zone-boundary point k = (0.5, 0, 0): 2.10 mₑ along b, 74 at 13° from [101] and 260 at 17° from [10−1], with a harmonic mean of 6.07. Their density-of-states mass, with all bands and valleys, is 8.74 mₑ. At the edge's own wavevector, the next band lies 0.55 eV higher. Among the states within 0.1 eV of the edge, that vertical distance falls to about 0.32 eV.", "Holes, whose edge lies at the zone-boundary point k = (0, 0.5, 0): 7.35 mₑ at 8° from [1−10], 10.8 at 11° from [110] and 110 at 2° from the normal to the ab plane, with a harmonic mean of 12.6. Their density-of-states mass, with all bands and valleys, is 8.07 mₑ. At the edge's own wavevector, the next band lies 0.36 eV lower. Among the states within 0.1 eV of the edge, that vertical distance falls to about 0.24 eV."], "on_the_method": {"known_error": "We have no test on crystals of molecules or on bands as narrow as its electrons' and holes', whose masses depend strongly on the functional, and whose real carriers often hop as small polarons."}}, "run_times": {"this_property": ["r²SCAN+rVV10 single point with band energies, 4 runs (64 atoms, 18 k-points): from 24 s (bands at 51 k-points) to 2.7 min (bands at 300 k-points) on 16 vCPUs, summing to 5.0 min.", "BoltzTraP2, band interpolation and Boltzmann transport (64 atoms, 4 bands, 311 irreducible k-points): 3 s on 4 vCPUs (AMD EPYC).", "Together these used 81 vCPU-minutes."]}}